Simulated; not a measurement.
{"formula": "Sr3CaI2Br6", "space_group": "C2/m", "property": "electric field gradients and quadrupole couplings", "method": {"name": "r²SCAN+rVV10", "program": "dft", "known_error": "In our tests on 74 crystals, 83 quadrupole couplings of various elements lay typically 10% from the measured ones, and within 25% four times in five, though small ones can be far off."}, "notes": ["The gradients are for atoms at rest. Vzz is the tensor's principal value of largest size. A coupling is the size of eQVzz/h, for the isotope's tabulated quadrupole moment Q (Stone, IAEA, INDC(NDS)-0833, 2021). A site's number counts its element's sites in the structure's order.", "Spin–orbit coupling is left out, which can move the gradients at and beside I. In our tests it moved some heavy elements' by next to nothing, and Bi's in Bi₂Se₃ by over half.", "The remaining notes are on the crystal's structure and ground state.", "The gap of a halide in r²SCAN+rVV10 is typically 25 to 35% too narrow, by our tests.", "With spin–orbit coupling a gap in r²SCAN+rVV10 is usually too narrow, so it needn't be nearer the real one than the gap without."], "caution": "Some of these results are doubtful; see the notes after them.", "structure": {"cell": {"a": 15.48, "b": 8.807, "c": 6.786, "beta": 93.92}, "sites": [["Sr", "2a", 0, 0, 0], ["Sr", "4f", 0.25, 0.25, 0.5], ["Ca", "2d", 0, 0.5, 0.5], ["I", "4i", 0.1828, 0, 0.8001], ["Br", "4i", 0.3356, 0, 0.2755], ["Br", "8j", 0.0742, 0.2585, 0.2652]], "relaxed_in": "r²SCAN+rVV10", "starting_structure": "a calculated one from the Alexandria database"}, "values": {"sites": {"Sr1": {"Vzz_1e21_V_per_m2": 1.18, "asymmetry": 0.68, "isotope": "87Sr", "quadrupole_coupling_size_MHz": 8.72, "highest_NQR_line_MHz": 1.4}, "Sr2": {"Vzz_1e21_V_per_m2": -2.21, "asymmetry": 0.7, "isotope": "87Sr", "quadrupole_coupling_size_MHz": 16.3, "highest_NQR_line_MHz": 2.61}, "Ca": {"Vzz_1e21_V_per_m2": -0.99, "asymmetry": 0.9, "isotope": "43Ca", "quadrupole_coupling_size_MHz": 0.981, "highest_NQR_line_MHz": 0.192}, "I": {"Vzz_1e21_V_per_m2": 11.8, "asymmetry": 0.92, "isotope": "127I", "quadrupole_coupling_size_MHz": 197, "highest_NQR_line_MHz": 52.8}, "Br1": {"Vzz_1e21_V_per_m2": 3.87, "asymmetry": 0.64, "Vzz_axis": "at 38° to its shortest bond (to Ca)", "isotope": "79Br", "quadrupole_coupling_size_MHz": 28.9, "highest_NQR_line_MHz": 15.4}, "Br2": {"Vzz_1e21_V_per_m2": -9.69, "asymmetry": 0.6, "Vzz_axis": "at 81° to its shortest bond (to Ca)", "isotope": "79Br", "quadrupole_coupling_size_MHz": 72.3, "highest_NQR_line_MHz": 38.2}}}, "ground_state": {"method": "r²SCAN+rVV10", "program": "dft", "energy_above_hull_meV_per_atom": 70, "magnetic_order": "none"}, "notes_on_the_results": {"notes": ["By Löwdin's projections, Br1's p orbital along the axis of Vzz holds 1.80 electrons, and the two across it 1.82 each on average; Br2's p orbital along the axis of Vzz holds 1.88 electrons, and the two across it 1.81 each on average. These counts move charge from anions to cations, so they compare only between sites with like neighbours, and to about 0.03 electron. In our tests an imbalance of under 0.2 electron followed the gradient poorly.", "Where the asymmetry is near 1, Vzz's sign and axis say little."]}, "run_times": {"this_property": ["r²SCAN+rVV10 single point with electric field gradients (12 atoms, 90 k-points): 11 s on 16 vCPUs (Intel Xeon).", "r²SCAN+rVV10 single point (12 atoms, 90 k-points): 21 s on 16 vCPUs (Intel Xeon).", "Together these used 8.5 vCPU-minutes."]}}